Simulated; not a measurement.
{"property": "adsorption energy", "adsorbate": "PCl3", "adsorbate_name": "phosphorus trichloride", "adsorbate_formula": "Cl3P", "surface": "bare Cu(111)", "series": ["Adsorption of compounds of P on bare Cu(111), changing the ligands", "Adsorption of the compounds MCl3 on bare Cu(111), changing the central atom M", "Adsorption of PCl3 on the close-packed faces of bare metals, changing the metal", "Adsorption of PCl3 on the metals, nitrides and oxides that meet in selective deposition, changing the surface"], "definition": "The energy of the slab with one adsorbate, less those of the relaxed clean slab and the free adsorbate, so that a negative one means binding. It has no zero-point, thermal or spin–orbit term.", "method": "Plane-wave PAW DFT, with a dipole correction and Gaussian smearing of 0.2 eV, extrapolated to none. r²SCAN+rVV10 relaxed the slabs at a cutoff of 570 eV with a shifted 2×2 mesh, and their energies are single points with a shifted 4×4 mesh. rev-vdW-DF2 and vdW-DF2 each relaxed the lowest structure and its references again, with no search of its own (so a looser form may be lower in it) and with the slab scaled to its own lattice, at 510 eV (570 for vdW-DF2). The free adsorbate is in a box, at Γ with 0.01 eV of smearing. The DFT code's cutoffs are the middle of a smooth edge, and its single points have its search for lower electronic states. The slab's runs have no spin.", "slab": "The slab was cut from the bulk crystal, with 4 atomic layers. The lowest 2 are held at the bulk's places. Its cell has 64 Cu, and one adsorbate on one side, which is 1.14 per nm².", "search": "The learned potential PET-MAD with D3 and another learned potential proposed poses from 208 starts and 48 further moves. DFT took a few steps in 10 trials, and went on to relax 5. The search was for the whole molecule, and didn't look for its reactions, whose products may lie much lower. Starts were put in contact, so a barrier may lie between the gas and a structure here.", "known_errors": "Against 16 measured energies of NH₃ and small organic molecules on Cu, Ag, Au and Pt, r²SCAN+rVV10 failed our check. It missed them by 0.22 eV on average (31% of their mean), always binding too strongly, and changes between like cases by 0.22 eV (42%). The other methods' errors in the energies were 11% in rev-vdW-DF2, 34% in vdW-DF2 and 55% in RPBE (4 cases). None of those adsorbates had Cl or P. Against the RPA on its own structures, on Cu, Ru, Mo and TiN, r²SCAN+rVV10 bound molecules more strongly by 0.42 eV on average (44%, in 38 cases), and atoms and radicals by 0.45 eV (12%, in 17). rev-vdW-DF2 did so by 21% and 13%. In 70 random cases, two searches that were at least as thorough as this one differed by over 0.05 eV in five (by up to 1.2 eV, or about 50%), and in a sixth only one of them found a minimum with the molecule whole. So a lower structure is missed in a few per cent or more. In 25 cases, 1.3 to 2 times the area moved the energy by 0.02 eV on average (1%), and 0.19 at most. On ten metallic faces two more held layers moved CO's and O's energies by 0.06 eV on average (2%), and by 0.13 at most.", "doubts": ["Some of these results are doubtful; see the notes after them."], "adsorption_energy_eV": {"r²SCAN+rVV10": -1.16, "rev-vdW-DF2": -0.89, "vdW-DF2": -0.5}, "agreement": "The 3 functionals agree on the sign. They span 0.66 eV, or 57% of r²SCAN+rVV10's value.", "lower_product_from_another_start": {"about": "So in r²SCAN+rVV10 the whole adsorbate is at best metastable. The barrier to this wasn't calculated and may be high, and other products may lie lower.", "binding": "It is split into P (bonded to the surface's Cu) and 3 × Cl (bonded to the surface's Cu). Within the adsorbate 3 P–Cl bonds opened.", "energy_from_the_same_zero_eV": {"r²SCAN+rVV10": -4.28, "rev-vdW-DF2": -3.35, "vdW-DF2": -2.5}}, "log10_of_the_desorption_rate_per_s": {"about": "Only an estimate, which takes the binding energy for the barrier. Its prefactor of 1e16 per second is assumed, and could be off by two or three powers of ten. Each 0.1 eV of error in the energy is about another, and r²SCAN+rVV10 mostly binds too strongly, so the true rate is probably higher, and may lie outside the range. A reaction may come first.", "150 °C": {"r²SCAN+rVV10": 2, "range_over_the_functionals": [2, 10]}, "300 °C": {"r²SCAN+rVV10": 6, "range_over_the_functionals": [6, 12]}}, "in_r²SCAN+rVV10": {"geometry": {"about": "A bond here is a distance within 0.4 Å of the sum of two covalent radii, or 0.3 Å with H.", "binding": "Its P is bonded to 1 Cu of the surface.", "bonds_to_the_surface": {"adsorbate P (which had bonds to 3 Cl) to surface Cu": {"ang": [2.18], "bond_index_ICOBI": [0.32]}}, "height_of_its_lowest_P_over_the_outermost_Cu_ang": 2.24, "its_most_changed_bonds_free_and_adsorbed_ang": {"P–Cl": [[2.055, 2.063], [2.055, 2.063], [2.056, 2.064]]}, "angles_free_and_adsorbed_deg": {"at its bonded P": [[100.6, 100.6, 100.7], [100.2, 100.3, 100.4]]}, "largest_move_in_the_slab_but_for_H_ang": {"Cu": 0.06}, "shortest_distance_to_its_periodic_images_ang": 7.49}, "parts_of_the_energy_eV": {"straining_the_slab": 0.02, "straining_the_adsorbate": 0.0, "joining_the_two_in_those_shapes": -1.18}, "rVV10's_term_within_the_whole_eV": -0.44, "bader_charges_e": {"net_on_the_adsorbate's_atoms": -0.09, "at_its_closest_bonds_before_and_after": {"adsorbate P (which had bonds to 3 Cl)": [1.64, 1.51], "surface Cu": [-0.03, -0.01]}}, "dipole_of_the_free_adsorbate_debye": 0.48, "work_function_clean_and_covered_eV": [4.93, 4.66], "d_band_centre_of_the_clean_site_from_the_fermi_level_eV": {"Cu": -2.6}, "vibrations": {"about": "Harmonic and unscaled. The slab is fixed but for atoms bonded to the adsorbate (unless 6.5 or more times as heavy as their partner), so some modes are partly the slab's. The zero-point change is with all of it fixed. The adsorbed list has only modes with over 12% of their kinetic energy on the adsorbate. Modes against the surface are rough, and those under 100 cm⁻¹ aren't listed.", "free_per_cm": [505, 486, 486, 255, 183, 183], "adsorbed_per_cm": [465, 453, 452, 276, 202, 184, 182], "change_of_zero_point_energy_on_adsorption_eV": 0.01}, "structure": {"about": "In Å, from the slab's nearest atom, with z along the outward normal.", "cell_ang": [[10.07, 0.0, 0.0], [-5.035, 8.721, 0.0], [0.0, 0.0, 27.0]], "adsorbate": ["P 0.02 -0.01 2.18", "Cl 0.93 -1.60 3.14", "Cl -1.81 -0.01 3.13", "Cl 0.93 1.57 3.14"], "nearest_atoms_of_the_slab": ["Cu 0.00 0.00 0.00", "Cu 1.27 -2.20 -0.06", "Cu -2.54 0.00 -0.06", "Cu 1.27 2.20 -0.07", "Cu 2.54 0.00 -0.08", "Cu -1.27 -2.20 -0.08", "Cu -1.27 2.20 -0.07", "Cu 3.78 -2.18 -0.06", "Cu 3.78 2.18 -0.06", "Cu 0.00 -4.37 -0.07"]}}, "as_the_other_functionals_relaxed_it": {"rev-vdW-DF2": {"lattice_longer_by_percent": 1.3, "bond_from_its_P_to_Cu_ang": 2.23}, "vdW-DF2": {"lattice_longer_by_percent": 5.4, "bond_from_its_P_to_Cu_ang": 2.44}}, "orbital_levels_from_the_vacuum_eV": {"about": "An empty level within 1.2 eV of the vacuum is left out.", "r²SCAN+rVV10": {"free_adsorbate": {"highest_filled": -7.31, "lowest_empty": -2.1}}}, "notes_on_the_results": {"doubts": ["In vdW-DF2 the lower product moved an atom of the slab by 1.6 Å, against 0.3 in r²SCAN+rVV10, and opened 8 bonds in all, against 3, so that value may be for another structure."]}, "runs_below": "They are those on the slab with its adsorbate, and any that ran out of memory. The references' had like inputs, and are left out with their warnings. The first steps were stopped after six on purpose, which the DFT code can call a failure.", "run_times": ["relaxations with a learned potential, and not DFT (68 atoms): 10 s on one shared H100.", "search for poses with the learned potential PET-MAD-S 1.6.0 and D3 (68 atoms): 835 s on 16 vCPUs (AMD EPYC).", "r²SCAN+rVV10 first steps from several poses in the DFT code, 3 runs (68 atoms): 333 to 856 s each on 8 vCPUs (AMD EPYC).", "r²SCAN+rVV10 relaxation, 4 runs (68 atoms): 73 to 425 s each on 8 vCPUs (AMD EPYC).", "r²SCAN+rVV10 forces at displaced structures, for vibrations, in the DFT code (68 atoms): 2,057 s on 8 vCPUs (AMD EPYC).", "r²SCAN+rVV10 single point, 3 runs (68 atoms): 347 to 503 s each on 16 vCPUs (AMD EPYC, Intel Xeon).", "rev-vdW-DF2 relaxation, 2 runs (68 atoms): 62 to 340 s each on 8 vCPUs (AMD EPYC).", "rev-vdW-DF2 single point, 2 runs (68 atoms): 74 to 80 s each on 16 vCPUs (AMD EPYC, Intel Xeon).", "vdW-DF2 relaxation, 2 runs (68 atoms): 331 to 429 s each on 8 vCPUs (AMD EPYC).", "vdW-DF2 single point, 2 runs (68 atoms): 81 to 82 s each on 16 vCPUs (AMD EPYC)."]}